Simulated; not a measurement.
{"formula": "Pt6SnSb", "space_group": "P4/mmm", "property": "Bader charges", "method": {"name": "r²SCAN, with Bader's analysis of the density", "program": "our DFT code", "known_error": "In our tests on over 100 crystals, our DFT code's and VASP's mean charges of an element differed by 0.01 e in the median, and by about 0.3 e at most, in perchlorates, where our DFT code's match a calculation with all the electrons."}, "notes": ["A Bader charge is not an oxidation state: in a salt it's usually smaller, and in an alloy it also counts how the atoms share the space.", "Our own script averages the atoms' charges, and gives any maximum of the density on a bond between two like atoms of a non-metal or metalloid to those atoms.", "Electrons between the atoms, as in an electride, count as an atom's unless the density has a maximum there.", "The values leave out spin–orbit coupling."], "values": {"mean_charges_e": {"Pt": -0.38, "Sn": 1.24, "Sb": 1.03}, "mean_basin_volumes_Å3": {"Pt": 17.2, "Sn": 13.6, "Sb": 15.2}}, "structure": {"cell": {"a": 4.042, "c": 8.068}, "sites": [["Pt", "1a", 0, 0, 0], ["Pt", "1b", 0, 0, 0.5], ["Pt", "4i", 0, 0.5, 0.2485], ["Sn", "1c", 0.5, 0.5, 0], ["Sb", "1d", 0.5, 0.5, 0.5]], "relaxed_in": "r²SCAN", "starting_structure": "a calculated one from the Alexandria database"}, "ground_state": {"method": "r²SCAN", "program": "our DFT code", "energy_above_hull_meV_per_atom": 81, "magnetic_order": "none"}, "run_times": {"this_property": ["Our DFT code, r²SCAN single point with Bader charges (8 atoms, 648 k-points): 23 s on 4 vCPUs (AMD EPYC)."]}}